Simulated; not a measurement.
{"formula": "CrSnGeO6", "space_group": "P4_2nm", "property": "band gap and magnetic moments under pressure", "method": {"name": "r²SCAN+U (U = 1 eV on Cr), from cells of slightly less and more volume with the shape and atoms relaxed, at 0 K", "program": "dft", "known_error": "In our tests of r²SCAN on nine mostly stiff crystals without moments, the gap's dE/d ln V was on average 1.0 eV from the measured one and its dE/dP 7 meV per GPa, though a soft crystal's error per GPa can be many times that, and those tests say nothing of a magnet's slopes."}, "notes": ["The slopes leave out spin–orbit coupling, which can change them.", "The remaining notes are on the crystal's structure and ground state.", "r²SCAN+U can choose the wrong magnetic order, or give one to a crystal that really has none."], "caution": "Some of these results are doubtful; see the notes after them.", "values": {"gap_slope_with_pressure_meV_per_GPa": 8.0, "gap_slope_with_log_volume_eV": -1.89, "least_direct_gap_slope_with_log_volume_eV": -1.84, "log_moment_slope_with_log_volume": 0.67, "hydrostatic_bulk_modulus_GPa": 236}, "structure": {"cell": {"a": 4.521, "c": 9.034}, "sites": [["Cr", "2a", 0, 0, 0], ["Sn", "2a", 0, 0, 0.3318], ["Ge", "2a", 0, 0, 0.6669], ["O", "4c", 0.1833, 0.1833, 0.8306], ["O", "4c", 0.2022, 0.2022, 0.5091], ["O", "4c", 0.2043, 0.2043, 0.1575]], "relaxed_in": "r²SCAN+U (U = 1 eV on Cr)", "starting_structure": "a calculated one from the Alexandria database"}, "ground_state": {"method": "r²SCAN+U", "program": "dft", "energy_above_hull_meV_per_atom": 61, "band_gap_eV": 0.52, "band_gap_with_spin_orbit_eV": 0.52, "magnetic_order": "ferromagnetic", "kind_of_order_is_decided_in_this_method": false}, "notes_on_the_results": {"notes": ["With 2% less and more volume (steps of 0.02 in ln V), and the shape and atoms relaxed, in the same magnetic order, the pressure changes by +4.96 and −4.48 GPa, which is a bulk modulus of 236 GPa. Each 1% of volume changes a by 0.39% and c by 0.22%.", "The r²SCAN+U gap changes by +36 meV when squeezed and by −40 meV when stretched, so dE/d ln V is −1.89 eV and dE/dP is 8.0 meV per GPa.", "The least direct gap changes by +35 meV when squeezed and by −39 meV when stretched, so its dE/d ln V is −1.84 eV and its dE/dP is 7.8 meV per GPa.", "The integral of the spin density's size, which is 0.27 μB per atom, changes by −1.25% when squeezed and by +1.43% when stretched, so d ln m/d ln V is 0.67. The net moment doesn't change.", "Its elastic constants didn't settle whether the structure is mechanically stable, and these results are for it with its symmetry kept.", "The remaining notes are on the crystal's structure and ground state.", "The magnetic order is undecided, since the lowest states are too close to rank with confidence.", "The gap depends on the order: in r²SCAN+U and on the same k-points, another state, with opposed spins and no net moment, has a gap that is 0.25 eV wider.", "In our tests on oxides of tetravalent or pentavalent Cr, so narrow a gap in r²SCAN with a U was typically a quarter of HSE06's. So it may be several times too narrow, though the only one that we could set against measurement was too wide."]}, "run_times": {"this_property": ["r²SCAN+U relaxation in a fixed cell, 5 runs (18 atoms, 192 k-points, spin-polarised): from 21 s (1 step) to 38 s (4 steps) on 16 vCPUs (AMD EPYC), summing to 2.6 min.", "r²SCAN+U single point with band energies, 3 runs (18 atoms, 192 k-points, bands at 33 k-points, spin-polarised): 19 to 21 s each on 16 vCPUs (AMD EPYC), summing to 60 s.", "Together these used 58 vCPU-minutes."]}}